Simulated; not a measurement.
{"formula": "K2CuIn3Se6", "space_group": "C2/c", "property": "relaxed structure and ground state", "method": {"name": "PBEsol", "program": "dft", "in_general": "The crystal is relaxed with density functional theory in a plane-wave PAW code, using PBEsol, a GGA functional, with spin. DFT starts from a learned potential's guess (PET-MAD or PET-OMat) where that lies near the starting structure, and from the starting structure too where the guess goes far. A few collinear magnetic orders are tried wherever a moment survives, and the relaxation keeps the starting symmetry unless such an order lowers it. All this is at 0 K, for perfectly ordered crystals, without zero-point energy, spin–orbit coupling, a Hubbard U or long-range dispersion forces."}, "values": {"volume_Å3_per_atom": 28.84, "density_g_per_cm3": 4.61, "formation_energy_eV_per_atom": -0.727, "band_gap_eV": 0.72, "least_direct_gap_eV": 0.72, "magnetic_order": "none"}, "structure": {"cell": {"a": 11.444, "b": 11.445, "c": 21.34, "beta": 97.93}, "sites": [["K", "8f", 0.0608, 0.1678, 0.0815], ["K", "8f", 0.1472, 0.4594, 0.4187], ["Cu", "8f", 0.2501, 0.1863, 0.75], ["In", "4e", 0, 0.0625, 0.25], ["In", "4e", 0, 0.5646, 0.25], ["In", "8f", 0.0346, 0.1865, 0.8836], ["In", "8f", 0.2156, 0.4361, 0.6158], ["Se", "8f", 0.0562, 0.3256, 0.5403], ["Se", "8f", 0.1038, 0.42, 0.18], ["Se", "8f", 0.1268, 0.0587, 0.6809], ["Se", "8f", 0.1395, 0.2076, 0.3199], ["Se", "8f", 0.1625, 0.3143, 0.8191], ["Se", "8f", 0.1642, 0.0473, 0.9597]], "relaxed_in": "PBEsol", "starting_structure": "a measured one from the Crystallography Open Database", "before_relaxation": {"space_group": "C2/c", "cell": {"a": 11.445, "b": 11.495, "c": 21.263, "beta": 97.68}, "sites": [["K", "8f", 0.0791, 0.1844, 0.0826], ["K", "8f", 0.1632, 0.4406, 0.4174], ["Cu", "8f", 0.2488, 0.1874, 0.75], ["In", "4e", 0, 0.061, 0.25], ["In", "4e", 0, 0.5635, 0.25], ["In", "8f", 0.0342, 0.1876, 0.8851], ["In", "8f", 0.2164, 0.4371, 0.6147], ["Se", "8f", 0.0756, 0.309, 0.5404], ["Se", "8f", 0.1019, 0.4243, 0.1793], ["Se", "8f", 0.1211, 0.058, 0.6795], ["Se", "8f", 0.137, 0.2011, 0.3208], ["Se", "8f", 0.1568, 0.3178, 0.8204], ["Se", "8f", 0.1812, 0.0665, 0.9599]]}}, "measured": ["Measured at an unlisted temperature: a = 11.445 Å, b = 11.495 Å, c = 21.263 Å and β = 97.68° (Ma et al., Inorganic Chemistry, 2003; COD 4313155). The relaxed volume is 0.1% smaller. In the measured cell, the relaxed fractional coordinates put every atom within 0.30 Å of its measured place. One K atom's nearest Cu in the measured crystal lies at 4.10 Å, and in the relaxed one those two lie 4.28 Å apart. Either the calculation or the measurement may be at fault, since published coordinates are often much less sure than the cell."], "notes_on_the_results": {"notes": ["Relaxed K₂CuIn₃Se₆: space group C2/c, 48 atoms in the primitive cell, 28.84 Å³ per atom, 4.61 g/cm³", "Neighbours: K1 and K2 have 7 Se at 3.29 to 3.58 Å. Cu has 4 Se (2 at 2.39 and 2 at 2.41 Å) [CuSe₄ tetrahedron, angles 104 to 119°]. In1, In2, In3 and In4 have 4 Se at 2.59 to 2.62 Å [InSe₄ tetrahedron, angles 101 to 117°]. Se1 and Se6 have 2 In at 2.59 Å (103° apart) and 3 K at 3.29 to 3.58 Å. Se2, Se3, Se4 and Se5 have 1 Cu at 2.39 to 2.41 Å, 2 In at 2.59 to 2.62 Å and 2 K at 3.35 to 3.57 Å. The shortest K–In distance is 3.95 Å.", "Formation energy: −0.727 eV per atom, from bcc K (space group Im-3m), fcc Cu (space group Fm-3m), tetragonal In (space group I4/mmm) and trigonal Se (space group P3_121).", "Magnetism: no moments survive from a start with parallel spins.", "Band gap (PBEsol): 0.72 eV, direct, at Γ."]}, "run_times": {"this_calculation": ["The learned potential PET-MAD, first guess at the structure, which DFT may not use (48 atoms): 8 s on 4 vCPUs (AMD EPYC).", "PBEsol single point, 3 runs (48 atoms): from 26 s (32 k-points) to 1.9 min (64 k-points) on 16 vCPUs, summing to 2.8 min.", "PBEsol relaxation (48 atoms, 16 k-points, 7 steps): 63 s on 16 vCPUs (AMD EPYC).", "PBEsol single point with band energies, 2 runs (48 atoms, 18 k-points): 19 s (bands at 5 k-points) and 86 s (bands at 51 k-points) on 16 vCPUs.", "Together these used 90 vCPU-minutes."]}}